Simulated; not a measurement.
{"formula": "Zr2CuZn2", "space_group": "C2/m", "property": "magnetic ground state among collinear orders", "method": {"name": "r²SCAN", "program": "dft", "known_error": "On metals with no moment on V to Ni or in an f shell in our tests, it told rightly whether a magnet has a net moment or is an antiferromagnet in 4 of 7, gave moments to 7 of 18 that have no magnetic order, and made weak magnets' moments several times too large. Its competing phases and elements may have used any of our builds. Put on one zero, their energies agreed within 0.13 meV per atom in nine of ten, but about one magnetic run in fifty ended in another state."}, "notes": ["The moments are spins alone, and a site's is that within a sphere whose radius is about 0.4 of its atom's shortest bond.", "A label such as Zr2 counts that element's sites, in the structure's order."], "caution": "Some of these results are doubtful; see the notes after them.", "structure": {"cell": {"a": 9.925, "b": 4.197, "c": 9.172, "beta": 114.89}, "sites": [["Zr", "4i", 0.015, 0, 0.3311], ["Zr", "4i", 0.1798, 0, 0.0925], ["Cu", "4i", 0.2696, 0, 0.6518], ["Zn", "4i", 0.3617, 0, 0.4292], ["Zn", "4i", 0.4817, 0, 0.1254]], "relaxed_in": "r²SCAN", "starting_structure": "a calculated one from the Alexandria database"}, "values": {"magnetic_order": "ferromagnetic", "kind_of_order_is_decided_in_this_method": false, "net_moment_μB_per_formula_unit": 0.54, "magnetisation_T": 0.072, "site_moments_μB": {"Zr2": 0.23}, "spin_polarisation_at_fermi_level_percent": -13, "list_of_orders": [{"order": "parallel spins", "energy_meV_per_magnetic_atom": 0}, {"order": "spins opposed in all of the Zr2–Zr2 pairs at 7.31 Å", "energy_meV_per_magnetic_atom": 2.6}, {"order": "no moments", "energy_meV_per_magnetic_atom": 11.7}]}, "ground_state": {"method": "r²SCAN", "program": "dft", "energy_above_hull_meV_per_atom": 83}, "notes_on_the_results": {"notes": ["By their coarse meshes of k-points, the list's energies can be several meV off.", "The polarisation is averaged over about 0.1 eV, and is negative since it favours the minority spin.", "The magnetic order is undecided, since the lowest states are too close to rank with confidence. One of them has opposed spins and no net moment, and the values are for another. DFT often gives a metal weak moments that the real one lacks, so this one's may not be real.", "This is the lowest state found from 11 collinear starts. The list's distances and energies, per magnetic atom, are from rougher runs with fewer k-points, on the structure relaxed from parallel spins. With the full k-points, and relaxed only where that promised a gain, the best other state lies 2.0 meV per magnetic atom higher. The atoms that count as magnetic here are half of the Zr."]}}